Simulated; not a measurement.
{"formula": "Ca2NH", "space_group": "Fd-3m", "property": "orbital make-up of the electronic states", "method": {"name": "r²SCAN, with Löwdin's projections of the states", "program": "our DFT code", "known_error": "In our tests on 61 crystals, our DFT code and VASP agreed within 0.05 eV on a centre and 1 point on a share nine times in ten, but another choice of orbitals often changes a share by 10 to 60% of itself, and typically moves a centre by 0.1 eV, or by 0.3 for an early metal's d and 0.7 for a metal's p."}, "notes": ["Our DFT code projects the states on free atoms' orbitals, made orthogonal by Löwdin's method, and our own script averages over energy, so counts and shares are approximate.", "A shell's centre is the mean energy of the middle 80% of its filled states, over all its element's atoms, and its marks are the means around their 10% and 90% points. Its count includes its share of the bonds, so a formally empty shell has one too.", "What a shell has below the lowest energy that is counted, as in the 2s bands of N, O and F, is left out, so its count can be short.", "Energies are from the valence-band top, and states are counted down to −12 eV. A shell may have gaps between its marks, so its centre is a mean and needn't be a level. Weight in a distant band can pull a mark far out, and the centre too.", "The shares of the highest filled and the lowest empty state are means over any states that are degenerate with them. Those within 0.3 eV can differ, since a flatter band nearby can outweigh that state.", "The rest of the states lies in shells that aren't named, such as most elements' outer s, or in no orbital, as between the atoms. At the lowest empty state it is so large that the named shells are a poor description. Most metals' empty p shells aren't projected on, so their neighbours' counts and shares take in part of that weight.", "The empty d shell of Ca is projected on for the shares, and not for the counts.", "The d shell of Ca is wide enough to take in part of the neighbours' states, so its weight in the filled states can be too high.", "The remaining notes are on the crystal's structure and ground state.", "The gap in r²SCAN is typically 20 to 30% too narrow, by our tests."], "values": {"filled_shells": {"N 2p": {"electrons_per_atom": 4.9, "centre_eV": -0.5, "lower_mark_eV": -1.1, "upper_mark_eV": -0.1}, "H 1s": {"electrons_per_atom": 1.6, "centre_eV": -3.28, "lower_mark_eV": -4.1, "upper_mark_eV": -2.2}}, "shares_within_0.3_eV_of_the_valence_band_top_percent": {"N 2p": 76, "Ca 3d": 22, "the rest": 2}, "shares_within_0.3_eV_of_the_conduction_band_bottom_percent": {"Ca 3d": 53, "N 2p": 9, "H 1s": 1, "the rest": 36}, "shares_of_the_highest_filled_state_percent": {"N 2p": 79, "Ca 3d": 19, "the rest": 2}, "shares_of_the_lowest_empty_state_percent": {"Ca 3d": 38, "N 2p": 22, "the rest": 41}}, "structure": {"origin_choice": 2, "cell": {"a": 10.061}, "sites": [["Ca", "32e", 0.238, 0.238, 0.238], ["N", "16c", 0, 0, 0], ["H", "16d", 0.5, 0.5, 0.5]], "relaxed_in": "r²SCAN", "starting_structure": "a measured one, of the deuterated compound, from the Crystallography Open Database"}, "ground_state": {"method": "r²SCAN", "program": "our DFT code", "energy_above_hull_meV_per_atom": 0, "magnetic_order": "none"}, "run_times": {"this_property": ["Our DFT code, r²SCAN single point with density of states, 2 runs (16 atoms, 5×5×5 k-mesh, 10×10×10 k-mesh for the density of states): 8 s each on 16 vCPUs (AMD EPYC).", "Of these, the runs added for the analysis of the shells (methods run: r²SCAN) used 2.1 vCPU-minutes.", "Of these, the runs added for the analysis of the band edges (methods run: r²SCAN) used 2.1 vCPU-minutes.", "A calculation may also rest on runs that weren't added for it."]}}